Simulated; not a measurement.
{"formula": "Cs2PbGeCl6", "space_group": "Fm-3m", "property": "effective masses", "method": {"name": "r²SCAN+rVV10 without spin–orbit coupling or phonons, as the bare bands' conductivity masses, averaged over each edge's carriers at 300 K", "program": "The DFT code and BoltzTraP2 26.3.1"}, "notes": ["The distance to the next band is the least at one k-point, among the states within 0.1 eV of the edge.", "Spin–orbit coupling on its heavy atoms can change the masses markedly.", "The remaining notes are on the crystal's structure and ground state.", "Without spin–orbit coupling, the gap in r²SCAN+rVV10 of a compound of Pb, Bi or Po can be far wider than the real one, as it is in PbTe and Bi₂Te₃.", "With spin–orbit coupling a gap in r²SCAN+rVV10 is usually too narrow, so it needn't be nearer the real one than the gap without."], "caution": "Some of these results are doubtful; see the notes after them.", "values": {"electron_mass_mₑ": 0.31, "electron_density_of_states_mass_mₑ": 0.93, "effective_density_of_conduction_states_at_300_K_per_cm3": 2.3e+19, "conduction_bottom_at": "Γ", "distance_to_the_next_conduction_band_eV": 0.0, "hole_mass_mₑ": 0.15, "hole_density_of_states_mass_mₑ": 0.15, "effective_density_of_valence_states_at_300_K_per_cm3": 1.4e+18, "valence_top_at": "Γ", "distance_to_the_next_valence_band_eV": 2.63}, "structure": {"cell": {"a": 10.855}, "sites": [["Cs", "8c", 0.25, 0.25, 0.25], ["Pb", "4a", 0, 0, 0], ["Ge", "4b", 0.5, 0.5, 0.5], ["Cl", "24e", 0.2594, 0, 0]], "relaxed_in": "r²SCAN+rVV10", "starting_structure": "a calculated one from the Alexandria database"}, "ground_state": {"method": "r²SCAN+rVV10", "program": "dft", "energy_above_hull_meV_per_atom": 23, "magnetic_order": "none"}, "notes_on_the_results": {"notes": ["Three bands meet at the conduction bottom, to within 5 meV."], "on_the_method": {"known_error": "Spin–orbit coupling takes much of this crystal's gap, so these masses can be far off, which our tests don't cover."}}, "run_times": {"this_property": ["r²SCAN+rVV10 single point with band energies (10 atoms, 3×3×3 k-mesh, bands at 16 k-points): 11 s on 4 vCPUs (Intel Xeon).", "r²SCAN+rVV10 single point with band energies, 5 runs (10 atoms, 3×3×3 k-mesh): from 5 s (bands at 217 k-points) to 21 s (bands at 320 k-points) on 16 vCPUs, summing to 62 s.", "BoltzTraP2, band interpolation and Boltzmann transport (10 atoms, 4 bands, 399 irreducible k-points): 7 s on 4 vCPUs (AMD EPYC).", "Together these used 18 vCPU-minutes."]}}